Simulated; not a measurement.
{"formula": "Sc4NiGa", "space_group": "P2_1/m", "property": "Bader charges", "method": {"name": "r²SCAN, with Bader's analysis of the density", "program": "our DFT code", "known_error": "In our tests on over 100 crystals, our DFT code's and VASP's mean charges of an element differed by 0.01 e in the median, and by about 0.3 e at most, in perchlorates, where our DFT code's match a calculation with all the electrons."}, "notes": ["Sites are numbered by element in the order of the structure's list, and are given only where an element's atoms differ by 0.05 e or more.", "A Bader charge is not an oxidation state: in a salt it's usually smaller, and in an alloy it also counts how the atoms share the space.", "Our own script averages the atoms' charges, and gives any maximum of the density on a bond between two like atoms of a non-metal or metalloid to those atoms.", "Electrons between the atoms, as in an electride, count as an atom's unless the density has a maximum there."], "values": {"mean_charges_e": {"Sc": 1.27, "Ni": -2.69, "Ga": -2.39}, "charges_of_unlike_sites_e": {"Sc1": 1.27, "Sc2": 1.3, "Sc3": 1.25}, "mean_basin_volumes_Å3": {"Sc": 13.4, "Ni": 30.1, "Ga": 34.0}}, "structure": {"cell": {"a": 4.75, "b": 6.331, "c": 7.895, "beta": 97.13}, "sites": [["Sc", "2e", 0.1716, 0.25, 0.0652], ["Sc", "2e", 0.7739, 0.25, 0.6069], ["Sc", "4f", 0.3125, 0.5077, 0.76], ["Ni", "2e", 0.6813, 0.25, 0.9296], ["Ga", "2e", 0.2336, 0.25, 0.4195]], "relaxed_in": "r²SCAN", "starting_structure": "a calculated one from the Alexandria database"}, "ground_state": {"method": "r²SCAN", "program": "our DFT code", "energy_above_hull_meV_per_atom": 77, "magnetic_order": "none"}, "run_times": {"this_property": ["Our DFT code, r²SCAN single point with Bader charges (12 atoms, 360 k-points): 19 s on 16 vCPUs (AMD EPYC)."]}}